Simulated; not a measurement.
{"formula": "Ag2ZnSiO4", "space_group": "I-4", "property": "large polarons", "method": {"name": "r²SCAN, by Fröhlich's model and Feynman's solution of it, from the band masses, the Born charges and the vibrations at Γ", "program": "dft", "known_error": "In our tests on six simple semiconductors and halides, the electrons' coupling lay within 20% of the value that follows from measurements in five (listed by Devreese, arXiv:cond-mat/0004497) and was half of it in CuCl (whose measured phonon we took from memory), and holes, edges of d or f bands and compounds of Pb, Bi or Po weren't tested."}, "notes": ["Masses are in electron masses, at the polar phonons' energy from each band edge, and α is the Fröhlich coupling. The model leaves out short-range forces, which can trap a carrier whatever its α.", "Here k is in the reciprocal vectors of the cell that is given.", "The remaining notes are on the crystal's structure and ground state.", "r²SCAN puts Cu's and Ag's filled d levels too high, so such a compound's gap is typically 0.8 to 1.5 eV too narrow, and can close."], "caution": "Some of these results are doubtful; see the notes after them.", "values": {"electron_frohlich_coupling": 1.68, "electron_polaron_binding_meV": 70, "electron_polaron_mass_m_e": 0.45, "hole_frohlich_coupling": 5.03, "hole_polaron_binding_meV": 219, "hole_polaron_mass_m_e": null, "mean_longitudinal_polar_phonon_meV": 41}, "structure": {"cell": {"a": 4.996, "c": 8.272}, "sites": [["Ag", "2a", 0, 0, 0], ["Ag", "2c", 0, 0.5, 0.25], ["Zn", "2b", 0, 0, 0.5], ["Si", "2d", 0, 0.5, 0.75], ["O", "8g", 0.1519, 0.2773, 0.6376]], "relaxed_in": "r²SCAN", "starting_structure": "a calculated one from the Alexandria database"}, "ground_state": {"method": "r²SCAN", "program": "dft", "energy_above_hull_meV_per_atom": 14, "magnetic_order": "none"}, "notes_on_the_results": {"notes": ["ε∞ is 4.09 and ε₀ is 10.4, and 1/ε∞ − 1/ε₀, as a mean over directions, is 0.148. The longitudinal polar modes that screen most lie between 10 and 117 meV. One mean stands for them only roughly.", "Electrons, at Γ: the conductivity mass is 0.33, and α uses ⟨√m⟩² = 0.33. Summed over the polar modes, α is 1.68, and with a mean phonon of 41 meV the length √(ħ/2mω) is 16.8 Å. The polaron is bound by 70.4 meV, and its mass is 0.45.", "Holes, at a point near k = (0.58, 0.09, 0): the conductivity mass is 2.5, and α uses ⟨√m⟩² = 2.9. Summed over the polar modes, α is 5.03, and with a mean phonon of 40 meV the length √(ħ/2mω) is 5.7 Å. The polaron is bound by 219 meV, and its mass is 14. With the band's anisotropy, the coupling is taken to add to the polaron's mass as α = 5.73 would in a round band. By direction and band, the masses run from about 1.3 to 4.9 or more, so one mass stands for them only roughly. The polaron's mass counts as no value, since at so strong a coupling it rises steeply with any error in α, and the carrier may trap itself.", "With so narrow a calculated gap, ε∞ and a light band's mass can be far off, and the polarons' values with them."]}, "run_times": {"this_property": ["r²SCAN DFPT Γ-point phonons, permittivity and Born charges with their ground state (8 atoms, 245 k-points, further k-points of its own for the field's response): 46 s on 16 vCPUs (AMD EPYC).", "r²SCAN single point with band energies, 3 runs (8 atoms, 245 k-points): from 9 s (bands at 1 k-point) to 26 s (bands at 197 k-points) on 4 vCPUs (AMD EPYC), summing to 49 s.", "Together these used 16 vCPU-minutes."]}}